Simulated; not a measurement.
{"formula": "PbSe", "space_group": "P6_3mc", "property": "effective masses", "method": {"name": "HSE06 with spin–orbit coupling and without phonons, as the bare bands' conductivity masses, averaged over each edge's carriers at 300 K", "program": "dft"}, "notes": ["Coordinates of k are in the reciprocal axes of the conventional cell.", "The remaining notes are on the crystal's structure and ground state.", "Without spin–orbit coupling, the gap in r²SCAN+rVV10 of a compound of Pb, Bi or Po can be far wider than the real one, as it is in PbTe and Bi₂Te₃.", "With spin–orbit coupling a gap in r²SCAN+rVV10 is usually too narrow, so it needn't be nearer the real one than the gap without."], "caution": "Some of these results are doubtful; see the notes after them.", "structure": {"cell": {"a": 4.234, "c": 7.625}, "sites": [["Pb", "2a", 0, 0, 0], ["Se", "2b", "1/3", "2/3", 0.2243]], "relaxed_in": "r²SCAN+rVV10", "starting_structure": "a calculated one from the Alexandria database"}, "values": {"electron_mass_mₑ": 0.18, "electron_mass_in_the_lightest_direction_mₑ": 0.14, "electron_mass_in_the_heaviest_direction_mₑ": 0.21, "electron_density_of_states_mass_mₑ": 0.53, "effective_density_of_conduction_states_at_300_K_per_cm3": 9.7e+18, "hole_mass_mₑ": 0.071, "hole_mass_in_the_lightest_direction_mₑ": 0.061, "hole_mass_in_the_heaviest_direction_mₑ": 0.077, "hole_density_of_states_mass_mₑ": 0.18, "effective_density_of_valence_states_at_300_K_per_cm3": 1.9e+18}, "measured": ["Measured on PbSe (Fm-3m): electron mass 0.07 m_e (300 K).", "Measured on PbSe (Fm-3m): electron mass 0.3 m_e (average weighted mass).", "Measured on PbSe (Fm-3m): hole mass 0.34 m_e (weighted average)."], "ground_state": {"method": "r²SCAN+rVV10", "program": "dft", "energy_above_hull_meV_per_atom": 56, "magnetic_order": "none"}, "notes_on_the_results": {"notes": ["Electrons at 300 K, from the DFT code's levels in HSE06, with spin–orbit coupling. The sums are on a k-mesh of 76,176 points, which is filled where there are carriers. HSE06's levels were found at 106 distinct points, and give a gap of 0.12 eV. Of the electrons, 84% lie in three valleys at M and 14% in two valleys at H, 0.04 eV further from the gap.", "Over all their valleys, the conductivity mass is 0.21 mₑ in the ab plane and 0.14 along c, with a harmonic mean of 0.18. The density-of-states mass is 0.53 mₑ, and so the complexity factor is 5.0, which is that mass over the conductivity mass's harmonic mean in all three directions, both unrounded, to the power 3/2. Among the calculated states within 0.1 eV of the edge and the valleys within 0.2 eV, the next band lies at least 0.97 eV higher at the same wavevector.", "HSE06 can misplace one valley against another by 0.1 eV. The assured values, the least that are left with any one moved that far, though none beyond 0.2 eV is moved towards the edge, are 0.42 mₑ for the density-of-states mass and 2.5 for the complexity factor. With such a move either way, of the farther valleys too, or with none, the conductivity mass is estimated at 0.087 to 0.15 mₑ in whichever direction is then lightest, and 0.13 to 0.31 in the heaviest.", "The least direct gap is only 0.20 eV. Light masses often go nearly as that gap, and then share HSE06's error in it. Their mean at 300 K can be well above the mass at the edge itself.", "Holes at 300 K, from the DFT code's levels in HSE06, with spin–orbit coupling. The sums are on a k-mesh of 176,400 points, which is filled where there are carriers. HSE06's levels were found at 108 distinct points, and give a gap of 0.11 eV. The holes lie in six valleys near k = (0.05, 0, 0). Another maximum is 0.14 eV further from the gap, in two valleys at K. At the edge the first two levels, usually one band's two spins, lie 0.30 eV apart. The density-of-states mass allows for that, and the distance to the next band is taken from their mean.", "Over all their valleys, the conductivity mass is 0.077 mₑ in the ab plane and 0.061 along c, with a harmonic mean of 0.071. The density-of-states mass is 0.18 mₑ, and so the complexity factor is 4.1, which is that mass over the conductivity mass's harmonic mean in all three directions, both unrounded, to the power 3/2. Among the calculated states within 0.1 eV of the edge and the valleys within 0.2 eV, the next band lies at least 1.58 eV lower at the same wavevector.", "HSE06 can misplace one valley against another by 0.1 eV. The assured values, the least that are left with any one moved that far, though none beyond 0.2 eV is moved towards the edge, are 0.18 mₑ for the density-of-states mass and 4.0 for the complexity factor. With such a move either way, of the farther valleys too, or with none, the conductivity mass is estimated at 0.060 to 0.092 mₑ in whichever direction is then lightest, and 0.075 to 0.13 in the heaviest.", "The sums are corrected by the error that their k-mesh leaves in r²SCAN, which changes the mean mass by 6%.", "The least direct gap is only 0.16 eV. Light masses often go nearly as that gap, and then share HSE06's error in it. Their mean at 300 K can be well above the mass at the edge itself.", "The remaining notes are on the crystal's structure and ground state.", "The crystal lies 56 meV per atom above another structure of this formula, a measured one (COD 9011360) in space group Fm-3m."], "on_the_method": {"known_error": "We have no test on so narrow a gap, and in our tests on 15 crystals without moments and with gaps over 1 eV, HSE06's electron masses were typically 10% from the measured ones, while holes' are less sure."}}, "run_times": {"this_property": ["HSE06 single point with band energies (4 atoms, 196 k-points, bands at 5 k-points): 79 s on 16 vCPUs (Intel Xeon).", "r²SCAN single point with band energies, 2 runs (4 atoms, 75 k-points, bands at 32 k-points): 3 to 4 s each on 4 vCPUs (AMD EPYC).", "r²SCAN+SOC single point with band energies, 29 runs (4 atoms, 75 k-points): from 7 s (bands at 1 k-point) to 30 s (bands at 72 k-points) on 4 vCPUs (AMD EPYC), summing to 7.3 min.", "r²SCAN+SOC single point with band energies, 9 runs (4 atoms, 75 k-points): from 10 s (bands at 82 k-points) to 23 s (bands at 94 k-points) on 16 vCPUs, summing to 2.1 min.", "HSE06+SOC single point with band energies, 15 runs (4 atoms, 75 k-points): from 35 s (bands at 1 k-point) to 13 min (bands at 25 k-points) on 16 vCPUs, summing to 65 min.", "Together these used 19 vCPU-hours."]}}